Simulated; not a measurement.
{"formula": "Cd3(TeO3)2Cl2", "space_group": "C2/m", "property": "band gap", "method": {"name": "HSE06, without phonons or spin–orbit coupling, but for the values that name the coupling", "program": "dft", "known_error": "In our tests on 31 oxides and halides of Zn, Cd, Ga, In, Ge, Sn or Sb, HSE06's gap was nearly always narrower than the measured one, by 0.55 eV on average."}, "notes": ["HSE06's band edges were sought on its k-mesh, at points where the ground state's bands lie at or near their edges, and where its own levels pointed to a narrower gap. So a place that symmetry doesn't fix is usually taken from those bands, and is only rough.", "The change that spin–orbit coupling makes to the gap is from HSE06 made self-consistent with it.", "Coordinates of k are in the reciprocal axes of the conventional cell."], "caution": "The crystal's structure or ground state is in some doubt; see the notes after the results.", "structure": {"cell": {"a": 10.183, "b": 6.916, "c": 7.638, "beta": 116.83}, "sites": [["Cd", "2a", 0, 0, 0], ["Cd", "4i", 0.4677, 0, 0.2176], ["Te", "4i", 0.1522, 0, 0.7151], ["Cl", "4i", 0.2983, 0, 0.3947], ["O", "4i", 0.3525, 0, 0.8794], ["O", "8j", 0.0825, 0.1866, 0.8322]], "relaxed_in": "r²SCAN+rVV10", "starting_structure": "a calculated one, made by putting other elements into a structure from the Materials Project or the Crystallography Open Database and relaxing it with the learned potential PET-OMat"}, "values": {"band_gap_eV": 3.99, "gap_type": "indirect", "valence_top_at": "near k = (0, 0.44, 0)", "conduction_bottom_at": "near k = (0.17, 0, −0.19)", "least_direct_gap_eV": 4.06, "least_direct_gap_at": "near k = (0, 0.36, 0)", "band_gap_with_spin_orbit_eV": 3.97, "least_direct_gap_with_spin_orbit_eV": 4.05}, "ground_state": {"method": "r²SCAN+rVV10", "program": "dft", "energy_above_hull_meV_per_atom": 52, "band_gap_eV": 3.11, "band_gap_with_spin_orbit_eV": 3.1, "magnetic_order": "none"}, "notes_on_the_results": {"notes": ["The remaining notes are on the crystal's structure and ground state.", "The crystal's relaxation moved far from the starting structure.", "The crystal's strongest bonds, judged by their lengths, formed layers before its relaxation, and now form a three-dimensional network."]}, "run_times": {"this_property": ["HSE06 single point with band energies, 2 runs (13 atoms): 21 s (18 k-points, bands at 3 k-points) and 35 s (3×3×3 k-mesh, bands at 5 k-points) on 16 vCPUs (Intel Xeon).", "HSE06+SOC single point with band energies (13 atoms, 18 k-points, bands at 3 k-points): 57 s on 16 vCPUs (AMD EPYC 9R45).", "Together these used 30 vCPU-minutes."]}}